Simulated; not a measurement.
{"subject": "Segregation of Cu to the coincidence interface of Rh(111) with β-Si3N4(0001)", "series": ["Guests at the coincidence interface of Rh(111) with β-Si3N4(0001), in which the guest changes", "Cu at the interfaces of Rh (fcc), in which the other material or the faces that meet changes"], "method": "Plane-wave PAW r²SCAN, at a cutoff of 510 eV, with no spin–orbit coupling, zero-point energy or entropy. The periodic cell has 293 sites and one guest for every 1.56 nm² of the interface, 13.4 Å from its images. Its size is fixed, and its second interface, whose atoms are held, is 10.7 Å away across the Rh. The learned potential PET-MAD proposed forms at the interface from 33 starts. r²SCAN relaxed 7 of those forms, mostly the likeliest to be lowest. The perfect crystal, in a cell of 108 sites, was searched likewise. The starts had the guest both on sites and in holes, and an atom that it replaces goes to the perfect crystal. A guest beside a vacancy wasn't tried, and a large one may lie lower there. Nor was it tried on the sites of the Si3N4 or inside that, where it may lie lower. Relaxations ran to 0.015 eV/Å, looser than the program's default, on 2 k-points with a Gaussian smearing of 0.25 eV. Each energy is a single point on 19 k-points, at a smearing of 0.15 eV, with a search for lower electronic states, extrapolated to no smearing. In those the program solves a few k-points and interpolates to the rest, which isn't its default, and the search's trials take a coarser mesh. The other cells' meshes are about as dense. The other methods are such single points on r²SCAN's lowest structures, scaled to their own volume of Rh: PBEsol (480 eV, lengths × 0.9943) and RPBE (480 eV, lengths × 1.0142). Neighbours are an element's atoms up to 1.25 times as far as its nearest. A segregation energy is a form's energy less that of the guest's lowest form in the perfect crystal, so a negative one means that the interface binds it. Whether the guest would dissolve or precipitate isn't tested.", "known_errors": "In our tests on 6 cases at interfaces, twice the area moved the lowest segregation energy by 0.04 eV on average (8% of the mean size, and at most 0.11 eV), and the change in the work of separation by 0.07 eV on average (8% of the mean size, and at most 0.18 eV). Harder searches on other potentials found a form over 0.05 eV lower, in the bulk or at the interface, in none of 20 random cases, and on the faces in 4 of 20. None of those tests had a compound wire or SiO2. ", "lab_check": "Too few measurements could be compared to pass or fail our segregation energies at interfaces. Against the only one, a loosely measured enthalpy at Al's interface with Al₂O₃, r²SCAN bound the guest too weakly, by 57% of the measured size.", "clean_interface": {"method": "r²SCAN", "surface_cells_of_wire_and_partner": [25, 3], "angle_between_their_shortest_lattice_vectors_deg": 30.0, "wire_strain_percent": 0, "partner_principal_strains_percent": [2.0, 2.0], "wire_thickness_A": 10.7, "partner_thickness_A": 12.0, "wire_atoms_in_a_full_layer": 25, "wire_atoms_added_at_the_interface": 0, "wires_outer_layers": [{"atoms": 25, "spacing_from_the_partners_first_layer_A": 1.95}], "pairs_across_the_interface": {"Rh-N": {"shortest_A": 2.08, "within_2.56_A": {"pairs_per_nm2": 11.5, "mean_A": 2.2}}, "Rh-Si": {"shortest_A": 2.26, "within_3.04_A": {"pairs_per_nm2": 19.2, "mean_A": 2.67}}}, "work_of_separation_J_m2": 2.5, "work_of_parting_one_layer_within_the_wire_J_m2": 3.88, "found_by": "learned potentials' searches over translations and the number of the wire's atoms, with the lowest forms relaxed in r²SCAN. The orientation and termination were chosen, and the interface was kept sharp."}, "in_the_perfect_crystal": [{"form": "in place of Rh", "r²SCAN": {"site_without_the_guest": {"neighbours": "12 Rh at a mean 2.69 Å", "Voronoi_volume_A3": 13.7}, "guest_to_neighbours_A": {"Rh": [2.68, 2.68, 2.68, 2.68, 2.68, 2.68, 2.68, 2.68, 2.68, 2.68, 2.68, 2.68]}, "guest_Voronoi_volume_A3": 13.6, "largest_move_of_the_host_A": 0.01, "guest_Bader_charge_e": 0.24, "guest_Hirshfeld_moment_muB": 0.0}, "PBEsol": {"guest_Hirshfeld_moment_muB": 0.0}, "RPBE": {"guest_Hirshfeld_moment_muB": 0.0}}], "at_the_interface": [{"form": "in place of Rh, 1.0 Å from the plane (the roomiest site)", "such_places_per_nm2": 1.92, "r²SCAN": {"site_without_the_guest": {"neighbours": "9 Rh at a mean 2.67 Å, 2 Si at a mean 3.23 Å and 5 N at a mean 3.43 Å", "Voronoi_volume_A3": 15.2}, "guest_to_neighbours_A": {"Rh": [2.58, 2.61, 2.66, 2.67, 2.68, 2.68, 2.7, 2.7, 2.7], "Si": [2.99, 3.53], "N": [3.03, 3.1, 3.63, 3.66]}, "guest_Voronoi_volume_A3": 15.2, "largest_move_of_the_host_A": 0.05, "guest_Bader_charge_e": 0.26, "guest_Hirshfeld_moment_muB": 0.0, "segregation_energy_eV": -0.51}, "PBEsol": {"guest_Hirshfeld_moment_muB": 0.0}, "RPBE": {"guest_Hirshfeld_moment_muB": 0.0}}, {"form": "in place of Rh, 1.1 Å from the plane", "such_places_per_nm2": 0.64, "r²SCAN": {"site_without_the_guest": {"neighbours": "9 Rh at a mean 2.64 Å and 4 N at a mean 3.22 Å", "Voronoi_volume_A3": 15.1}, "guest_to_neighbours_A": {"Rh": [2.52, 2.52, 2.52, 2.63, 2.63, 2.63, 2.74, 2.74, 2.75], "N": [3.19, 3.19, 3.19, 3.31]}, "guest_Voronoi_volume_A3": 15.0, "largest_move_of_the_host_A": 0.03, "guest_Bader_charge_e": 0.25, "guest_Hirshfeld_moment_muB": 0.0, "segregation_energy_eV": -0.48}}, {"form": "in place of Rh, 0.9 Å from the plane", "such_places_per_nm2": 1.92, "r²SCAN": {"site_without_the_guest": {"neighbours": "1 N at a mean 2.47 Å, 1 Si at a mean 2.49 Å and 9 Rh at a mean 2.71 Å", "Voronoi_volume_A3": 15.0}, "guest_to_neighbours_A": {"Rh": [2.58, 2.63, 2.65, 2.66, 2.66, 2.69, 2.69, 2.7, 2.78], "Si": [2.63], "N": [2.68]}, "guest_Voronoi_volume_A3": 15.0, "largest_move_of_the_host_A": 0.1, "guest_Bader_charge_e": 0.25, "guest_Hirshfeld_moment_muB": 0.0, "segregation_energy_eV": -0.33}}, {"form": "in place of Rh, 3.2 Å from the plane", "such_places_per_nm2": 0.64, "r²SCAN": {"site_without_the_guest": {"neighbours": "12 Rh at a mean 2.69 Å", "Voronoi_volume_A3": 13.8}, "guest_to_neighbours_A": {"Rh": [2.66, 2.66, 2.66, 2.68, 2.68, 2.68, 2.68, 2.68, 2.68, 2.7, 2.7, 2.71]}, "guest_Voronoi_volume_A3": 13.6, "largest_move_of_the_host_A": 0.03, "guest_Bader_charge_e": 0.27, "guest_Hirshfeld_moment_muB": 0.0, "segregation_energy_eV": -0.31}}, {"form": "in place of Rh, 3.3 Å from the plane", "such_places_per_nm2": 1.92, "r²SCAN": {"site_without_the_guest": {"neighbours": "12 Rh at a mean 2.69 Å", "Voronoi_volume_A3": 13.8}, "guest_to_neighbours_A": {"Rh": [2.61, 2.61, 2.61, 2.63, 2.64, 2.67, 2.68, 2.7, 2.7, 2.72, 2.76, 2.93]}, "guest_Voronoi_volume_A3": 13.6, "largest_move_of_the_host_A": 0.04, "guest_Bader_charge_e": 0.24, "guest_Hirshfeld_moment_muB": 0.0, "segregation_energy_eV": -0.24}}, {"form": "in place of Rh, 3.2 Å from the plane", "such_places_per_nm2": 1.92, "r²SCAN": {"site_without_the_guest": {"neighbours": "12 Rh at a mean 2.69 Å", "Voronoi_volume_A3": 13.8}, "guest_to_neighbours_A": {"Rh": [2.56, 2.62, 2.63, 2.65, 2.66, 2.67, 2.69, 2.69, 2.72, 2.77, 2.78, 2.8]}, "guest_Voronoi_volume_A3": 13.6, "largest_move_of_the_host_A": 0.06, "guest_Bader_charge_e": 0.24, "guest_Hirshfeld_moment_muB": 0.0, "segregation_energy_eV": -0.19}}, {"form": "in place of Rh, 1.0 Å from the plane (the tightest site)", "such_places_per_nm2": 1.92, "r²SCAN": {"site_without_the_guest": {"neighbours": "1 N at a mean 2.08 Å, 1 Si at a mean 2.40 Å and 9 Rh at a mean 2.69 Å", "Voronoi_volume_A3": 12.8}, "guest_to_neighbours_A": {"N": [2.02], "Si": [2.36], "Rh": [2.56, 2.6, 2.61, 2.63, 2.65, 2.72, 2.74, 2.76, 2.84]}, "guest_Voronoi_volume_A3": 12.5, "largest_move_of_the_host_A": 0.1, "guest_Bader_charge_e": 0.32, "guest_Hirshfeld_moment_muB": 0.0, "segregation_energy_eV": -0.04}}], "lowest_form": {"segregation_energy_eV": {"r²SCAN": -0.51, "PBEsol": -0.54, "RPBE": -0.5}, "agreement": "The methods agree on the sign. In r²SCAN, PBEsol and RPBE the interface binds the guest. They span 0.04 eV, or 7% of the largest."}, "cohesion": {"method": "The cell is parted between its two materials by 13 Å of vacuum, with a dipole correction, and relaxed. The change in the work of separation is the guest's energy on the faces less that in its lowest form at the interface (Rice and Wang's measure), so a positive one strengthens it and a negative one embrittles it. This is ideal brittle parting, with no plasticity, and it matters only as far as the guest gathers there. r²SCAN relaxed 5 of the potential's forms on the faces. The two materials stay joined at the cell's second interface.", "lab_check": "This sort missed its lab check, of the sign of a guest's effect on adhesion. With the guest in the lowest form that counted on either face, r²SCAN (in some cases r²SCAN+rVV10) had the right sign in 12 of 13 cases where it lowers a measured adhesion, and in 6 of 11 where it raises one (3 of 11 before we found values on oxides' faces unsound, and stopped counting them). With the guest kept on the wire's face those were 9 of 13 and 9 of 11. Most of the measurements are loose, and a bare face can be far more reactive than a real one.", "doubts": ["Some of these results are doubtful; see the notes after them."], "with_the_guest_on_the_face_of_the_wire": {"form": "in place of Rh, in the outermost plane of the face of Rh", "r²SCAN": {"site_without_the_guest": {"neighbours": "9 Rh at a mean 2.67 Å"}, "guest_to_neighbours_A": {"Rh": [2.67, 2.68, 2.68, 2.68, 2.68, 2.69, 2.69, 2.69, 2.69]}, "largest_move_of_the_host_A": 0.02, "guest_Bader_charge_e": 0.17, "guest_Hirshfeld_moment_muB": 0.06, "change_in_work_function_eV": -0.01, "segregation_energy_eV": -0.33}, "PBEsol": {"guest_Hirshfeld_moment_muB": 0.0}, "RPBE": {"guest_Hirshfeld_moment_muB": 0.0}, "change_in_work_of_separation_eV_per_guest": {"r²SCAN": 0.18, "PBEsol": 0.18, "RPBE": 0.17}, "at_this_coverage": {"r²SCAN": {"J_m2": 0.02, "percent_of_the_clean_work": 0.7}}, "agreement": "The methods agree on the sign. In r²SCAN, PBEsol and RPBE it raises the work of separation of the interface. They span 0.01 eV, or 6% of the largest."}, "with_the_guest_on_the_face_of_the_other_material": {"form": "added, in the outermost plane of the face of Si3N4", "r²SCAN": {"guest_to_neighbours_A": {"N": [1.95, 2.0], "Si": [2.31, 2.79, 2.88]}, "largest_move_of_the_host_A": 0.38, "guest_Bader_charge_e": 0.59, "guest_Hirshfeld_moment_muB": 0.01, "change_in_work_function_eV": -0.17, "segregation_energy_eV": 0.2}, "PBEsol": {"guest_Hirshfeld_moment_muB": 0.02}, "RPBE": {"guest_Hirshfeld_moment_muB": 0.02}, "change_in_work_of_separation_eV_per_guest": {"r²SCAN": 0.71, "PBEsol": 0.72, "RPBE": 0.83}, "at_this_coverage": {"r²SCAN": {"J_m2": 0.07, "percent_of_the_clean_work": 2.9}}, "agreement": "The methods agree on the sign. In r²SCAN, PBEsol and RPBE it raises the work of this parting, which isn't the easiest. They span 0.12 eV, or 14% of the largest."}, "notes_on_the_results": {"doubts": ["In r²SCAN, on the faces, the cell without the guest is magnetic, which may be an artefact.", "So its faces are metastable, and the value of a guest that disturbs them is unsure by up to about 0.7 eV.", "The bare Si3N4 is rough and soft. "]}}, "structure": {"about": "The lowest form at the interface, relaxed in r²SCAN, in Å, from the guest outwards. The interface is normal to z.", "cell": [[13.437, 0.0, 0.0], [-6.718, 11.637, 0.0], [0.0, 0.0, 22.73]], "atoms": "Cu 0.00 0.00 0.00; Rh 1.25 -2.26 0.03; Rh -1.17 2.33 0.05; Rh -1.32 0.78 -2.17; Rh 1.36 0.73 -2.18; Rh -1.38 -2.29 0.12; Rh -0.03 -1.59 -2.16; Rh -2.70 0.11 -0.02; Rh 1.43 2.29 0.01; Rh 2.70 -0.09 0.01; Si -2.04 -0.82 2.02; N 1.26 -1.83 2.06; N -0.83 2.14 2.08; Si 0.69 -0.89 3.35; N 1.35 0.74 3.29; N -1.06 -0.74 3.43; Rh 0.06 3.10 -2.11; Rh -2.69 -1.56 -2.13; Rh 2.67 -1.61 -2.16; N -3.12 0.61 2.06; Si -2.52 2.31 2.05; Si 0.28 2.13 3.36; N -3.08 -2.18 1.99; Si 1.94 -3.39 2.04; Rh -2.67 3.07 -2.04; Rh 4.05 2.14 0.05; Rh -1.33 -0.81 -4.33; N 3.63 1.95 2.07; Rh 0.03 1.52 -4.36; Rh 2.75 3.04 -2.16; Rh 1.35 -0.82 -4.36; Rh 1.35 -3.93 -2.05; Rh 4.07 0.68 -2.12; Rh 0.10 4.64 0.15; Rh -4.02 -2.34 0.15; Rh -1.30 -3.90 -2.19; Rh 3.94 -2.49 -0.02; Rh -4.03 0.77 -2.22; Si 3.10 0.98 3.36; Rh -0.06 -4.68 0.19; Rh -4.04 2.43 0.19; Si 4.37 -1.41 2.01; N 1.28 3.57 3.44; Si 1.71 4.43 2.01; N 3.85 -0.60 3.43; N 3.71 -3.07 2.06; N 1.14 -1.72 4.84; Rh -2.64 1.53 -4.34; Si -4.90 0.47 2.00; Si -2.07 -0.69 4.86; Rh -2.69 -4.62 -0.13; N -0.67 2.16 4.85; Rh -2.61 4.67 0.20; Rh 2.72 1.50 -4.36; Rh 0.03 -3.14 -4.35; Rh -5.38 -0.09 -0.14; Rh 5.40 -0.12 0.13; Rh 2.88 4.59 -0.02; Rh 2.61 -4.81 0.19; N -2.98 3.22 3.45; N 1.37 -4.24 3.45; N -3.11 0.74 4.84; Si -3.63 -2.98 3.41; Si -2.41 2.35 4.87; Rh -1.32 3.82 -4.33; Rh -1.32 5.36 -2.18; Rh 1.37 3.85 -4.32; Rh -4.01 -0.82 -4.35; Rh 2.69 -3.12 -4.33; Rh 1.40 5.41 -2.14; Rh 4.06 -0.82 -4.33; Rh -2.66 -3.15 -4.35; N -0.74 -5.62 1.96; Rh -5.35 -1.64 -2.18; Rh -4.05 -3.89 -2.18; Rh 5.39 -1.63 -2.14; Si 4.65 3.32 2.05; Rh 4.05 -3.96 -2.22; N -3.11 -2.11 4.85; Si 1.84 -3.32 4.86; N 3.48 4.69 2.07; Si -2.46 -5.34 2.00; N -5.52 2.10 1.96; N 3.60 1.78 4.85; Si 0.65 -0.87 6.28; N -5.36 -0.32 3.47; N -2.92 -4.55 3.47; N -1.10 -0.70 6.30; N 1.36 0.74 6.27; Rh 0.01 -0.05 -6.52; Rh -5.36 3.06 -2.15; Si 0.31 -5.63 3.36; N 6.09 -1.62 1.97; Si 0.32 2.16 6.28; Si 4.31 -1.51 4.86; N 3.59 -3.13 4.83; N -3.11 5.73 1.96; Si 1.84 4.43 4.86; Si 4.71 -4.55 1.99; Si -4.86 0.56 4.88; Si -3.64 4.83 3.36; Rh -4.00 3.82 -4.30; Rh -6.65 2.21 0.19; Rh -2.65 -0.03 -6.52; Rh 4.05 3.81 -4.32; Rh -4.00 5.38 -2.16; Rh 1.36 2.30 -6.52; Rh 2.72 -0.04 -6.52; Rh -5.35 4.61 -0.02; Rh -1.33 -2.38 -6.52; Si 3.10 0.93 6.28; Rh 5.38 1.52 -4.34; Rh 1.38 -5.45 -4.31; Rh -5.37 1.53 -4.37; Rh -6.72 0.75 -2.18; Rh -1.31 -5.46 -4.37; Rh -1.31 2.27 -6.63; Rh 6.72 -2.40 0.15; Rh 1.38 -2.34 -6.63; Rh 5.46 -4.70 -0.13; N 1.34 3.59 6.31; N 3.83 -0.67 6.31; N -0.66 -5.59 4.83; Si 4.64 3.19 4.87; Si -6.04 3.02 3.36; N 3.59 4.61 4.84; Rh 5.40 -3.14 -4.36; N -2.89 3.21 6.30; N 1.34 -4.17 6.30; Si -2.41 -5.42 4.88; N -5.59 2.16 4.83; N -5.36 4.62 3.27; Si -3.61 -2.95 6.29; Rh -3.96 2.29 -6.49; N 6.06 -1.70 4.85; Rh 0.01 4.63 -6.51; N 1.12 -1.72 7.72; Si 7.06 -1.72 3.39; Rh 4.04 -2.35 -6.52; N 5.63 -4.55 3.46; Rh -3.98 -2.38 -6.57; Rh 0.01 -4.67 -6.55; N -0.66 2.18 7.73; Si -2.08 -0.68 7.76; Rh 6.74 -0.80 -4.35; N -3.12 5.65 4.83; Rh 4.02 2.29 -6.62; Rh 4.05 -5.49 -4.36; Si 4.62 -4.55 4.88; Rh 6.78 -3.90 -2.19; N -5.37 -0.29 6.32; N -2.89 -4.56 6.32; N -3.12 0.74 7.77; Si 0.32 -5.60 6.28; Rh 2.70 4.60 -6.51; Rh 2.69 -4.65 -6.49; Rh -5.35 -0.02 -6.53; Rh -2.64 4.62 -6.55; Si -2.41 2.35 7.74; Rh 5.41 -0.03 -6.51; Rh -2.66 -4.71 -6.53; N -3.10 -2.11 7.73; Si 1.85 -3.33 7.74; Si -3.61 4.81 6.28; N 3.61 1.77 7.73; Rh 1.36 0.74 -8.64; Rh -8.02 3.06 -2.04; Rh -6.72 3.84 -4.30; Rh 0.02 -1.68 -8.70; Rh -6.69 5.41 -2.15; Si 4.31 -1.53 7.76; Rh -1.31 0.72 -8.92; N -7.77 3.25 3.45; Rh -7.88 4.57 0.20; N 3.60 -3.14 7.77; Si 1.85 4.43 7.76; Si -4.87 0.55 7.77; Si 0.65 -0.87 9.16; Si -6.07 3.01 6.28; Rh -0.07 3.12 -8.70; N 8.07 -3.14 3.35; N -1.10 -0.68 9.20; N 1.36 0.74 9.19; Rh -2.64 -1.63 -8.83; Si 7.34 -4.73 3.39; Rh 8.12 -4.69 0.14; Si 0.33 2.16 9.16; N -5.36 4.62 6.26; Rh 2.72 -1.56 -8.92; Rh -3.95 0.77 -8.66; N -0.66 -5.57 7.72; Rh -5.35 4.61 -6.44; Si 4.64 3.20 7.74; Si 7.04 -1.72 6.29; N 5.61 -4.57 6.31; Rh -6.71 2.27 -6.55; Rh 4.13 0.79 -8.70; Rh 5.38 -4.70 -6.52; Rh -2.67 3.05 -8.78; Rh 6.73 -2.33 -6.57; Rh 6.73 -5.47 -4.35; Rh 1.38 -3.91 -8.78; Si 3.11 0.92 9.16; N 3.60 4.62 7.77; Rh 8.08 -3.14 -4.43; Si -2.41 -5.40 7.77; N 7.75 -5.62 1.97; N -5.60 2.15 7.72; Rh 2.68 3.07 -8.92; Rh -1.39 -4.01 -8.95; N 6.06 -1.70 7.73; N 1.37 3.58 9.21; N 3.82 -0.68 9.21; N -3.10 5.65 7.72; Si 4.64 -4.56 7.77; N -2.89 3.20 9.18; N 1.36 -4.17 9.18; Rh -5.24 -1.49 -8.67; Si -3.61 -2.94 9.18; Rh 3.99 -3.87 -8.66; Rh -3.99 -4.06 -8.67; Rh 1.31 5.40 -8.83; Rh 5.42 -1.54 -8.83; N -7.82 3.18 6.30; Rh -5.33 3.06 -8.60; Rh -1.38 5.50 -8.95; N -2.89 -4.54 9.22; N -5.38 -0.30 9.22; N -1.05 -0.59 -10.63; N 8.08 -3.14 6.29; Si 0.32 -5.59 9.16; Si 0.70 -0.90 -10.72; N 1.16 -1.74 10.58; N 7.84 -5.60 4.84; Si 7.37 -4.75 6.29; N -0.68 2.16 10.58; N 1.36 0.74 -10.76; Si -2.08 -0.64 10.68; Si 0.28 2.14 -10.72; Rh -4.02 5.43 -8.60; Si -3.60 4.81 9.16; Rh -9.34 5.41 -2.22; Rh -6.59 0.74 -8.95; Si -2.43 2.34 10.64; Si 3.11 0.99 -10.72; N -3.12 -2.03 10.58; N -3.15 0.74 10.75; N 1.41 3.49 -10.63; N 3.72 -0.68 -10.63; Si 1.87 -3.34 10.64; Rh -8.06 4.58 -6.49; N 3.61 1.80 10.58; Si -6.07 3.01 9.16; Rh 8.05 -4.71 -6.57; Rh 6.60 -3.86 -8.67; N -5.36 4.62 9.17; Si -3.56 -2.81 -10.68; Si 4.28 -1.55 10.68; N -2.90 3.27 -10.77; N 1.30 -4.22 -10.77; Si 7.03 -1.73 9.17; Si 1.89 4.41 10.68; Rh 9.42 -5.47 -4.35; N 5.63 -4.58 9.21; Si -4.89 0.53 10.70; N 3.62 -3.16 10.75; N -2.74 -4.36 -10.63; N -0.69 -5.60 10.57; N -5.61 -0.26 -10.63; Si 4.64 3.23 10.64; Si 0.31 -5.58 -10.75; N -5.55 2.14 10.57; Rh -6.72 5.38 -8.60; Si -2.41 -5.37 10.70; N 3.61 4.65 10.75; N 6.00 -1.76 10.58; Si -3.58 4.81 -10.75; Rh -8.06 3.08 -8.78; N 7.84 -5.61 7.73; N -3.11 5.69 10.57; N -7.82 3.19 9.18; Si 4.67 -4.57 10.70; N 8.08 -3.14 9.20; Si 7.38 -4.75 9.17; Si -6.07 2.99 -10.75; Si 6.90 -1.75 -10.68; N -5.36 4.62 -10.85; N 5.71 -4.80 -10.63; N -7.75 3.16 -10.77; N 8.08 -3.14 -10.77; Rh -9.39 5.33 -8.66; Si 7.47 -4.86 -10.68; N 7.93 -5.63 10.58"}, "run_times": ["relaxations with the learned potential PET-MAD, which propose the guest's sites, 3 runs (108 to 293 atoms): 116 to 736 s each on 16 vCPUs (AMD EPYC).", "r²SCAN relaxation, 3 runs (108 to 109 atoms): 135 to 234 s each on 8 vCPUs (AMD EPYC).", "r²SCAN single point, with a search for lower electronic states, in the DFT code, 10 runs (108 to 293 atoms): 35 to 326 s each on one H200.", "r²SCAN single point, with a search for lower electronic states, in the DFT code (108 atoms): 511 s on 16 vCPUs (AMD EPYC).", "PBEsol stresses of the perfect crystal, for its lattice, in the DFT code (1 atoms): 6 s on 16 vCPUs (AMD EPYC).", "PBEsol single point, with a search for lower electronic states, in the DFT code (108 atoms): 254 s on 16 vCPUs (AMD EPYC).", "PBEsol single point, with a search for lower electronic states, in the DFT code, 2 runs (108 to 294 atoms): 25 to 182 s each on one H100.", "RPBE stresses of the perfect crystal, for its lattice, in the DFT code (1 atoms): 5 s on 16 vCPUs (AMD EPYC).", "RPBE single point, with a search for lower electronic states, in the DFT code (108 atoms): 332 s on 16 vCPUs (AMD EPYC).", "RPBE single point, with a search for lower electronic states, in the DFT code, 5 runs (108 to 293 atoms): 24 to 97 s each on one H200.", "r²SCAN relaxation, 10 runs (293 atoms): 298 to 502 s each on 16 vCPUs (AMD EPYC, Intel Xeon).", "r²SCAN single point, with a search for lower electronic states, in the DFT code, 2 runs (293 atoms): 2,114 to 2,188 s each on 32 vCPUs (AMD EPYC, Intel Xeon).", "PBEsol single point, with a search for lower electronic states, in the DFT code, 4 runs (293 atoms): 42 to 79 s each on one H200.", "r²SCAN relaxation, 5 runs (293 to 294 atoms): 19 to 47 s each on one H200.", "r²SCAN relaxation (294 atoms): 67 s on one H100.", "r²SCAN single point, with a search for lower electronic states, in the DFT code (294 atoms): 333 s on one H100.", "RPBE single point, with a search for lower electronic states, in the DFT code (294 atoms): 150 s on one H100."]}